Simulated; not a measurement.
{"formula": "YAl2", "space_group": "Fd-3m", "property": "relaxed structure and ground state", "method": {"name": "revPBE", "program": "dft", "in_general": "The crystal is relaxed with density functional theory in a plane-wave PAW code, using revPBE, a GGA functional, with spin. DFT starts from a learned potential's guess (PET-MAD or PET-OMat) where that lies near the starting structure, and from the starting structure too where the guess goes far. A few collinear magnetic orders are tried wherever a moment survives, and the relaxation keeps the starting symmetry unless such an order lowers it. All this is at 0 K, for perfectly ordered crystals, without zero-point energy, spin–orbit coupling, a Hubbard U or long-range dispersion forces."}, "values": {"volume_Å3_per_atom": 20.72, "density_g_per_cm3": 3.82, "formation_energy_eV_per_atom": -0.53, "band_gap_eV": 0.0, "magnetic_order": "none"}, "structure": {"origin_choice": 2, "cell": {"a": 7.922}, "sites": [["Y", "8a", 0.125, 0.125, 0.125], ["Al", "16d", 0.5, 0.5, 0.5]], "relaxed_in": "revPBE", "starting_structure": "a calculated one from the Materials Project", "before_relaxation": {"space_group": "Fd-3m", "origin_choice": 2, "cell": {"a": 7.849}, "sites": [["Y", "8a", 0.125, 0.125, 0.125], ["Al", "16d", 0.5, 0.5, 0.5]]}}, "notes_on_the_results": {"notes": ["Relaxed YAl₂: space group Fd-3m, 6 atoms in the primitive cell, 20.72 Å³ per atom, 3.82 g/cm³", "Neighbours: Y has 12 Al at 3.28 Å and 4 Y at 3.43 Å. Al has 6 Al at 2.80 Å and 6 Y at 3.28 Å [icosahedron].", "Formation energy: −0.530 eV per atom, from hcp Y (space group P6_3/mmc) and fcc Al (space group Fm-3m).", "Magnetism: no moments. No lower state came from starting with parallel or opposed spins.", "Band gap (revPBE): none, so it is a metal. The density of states at the Fermi level, averaged over about 0.1 eV, is 0.67 per eV per atom."]}, "run_times": {"this_calculation": ["revPBE single point, 12 runs: from 6 s (6 atoms, 4×4×4 k-mesh, spin-polarised) to 19 s (12 atoms, 216 k-points, spin-polarised, light settings) on 4 vCPUs (Intel Xeon), summing to 1.8 min.", "revPBE relaxation (6 atoms, 7×7×7 k-mesh, 4 steps): 7 s on 4 vCPUs (Intel Xeon).", "revPBE single point with band energies (6 atoms, 7×7×7 k-mesh, bands at 72 k-points): 13 s on 4 vCPUs (Intel Xeon).", "Together these used 8.5 vCPU-minutes."]}}